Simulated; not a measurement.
{"formula": "CaY2HfO6", "space_group": "R3", "property": "effective masses", "method": {"name": "r²SCAN without spin–orbit coupling or phonons, as the bare bands' conductivity masses, averaged over each edge's carriers at 300 K", "program": "The DFT code and BoltzTraP2 26.3.1", "known_error": "We have no test on bands as narrow as its holes', whose masses depend strongly on the functional, and whose real carriers often hop as small polarons, while in our tests the electrons' masses of 12 semiconductors were 8% off HSE06's."}, "notes": ["A carrier's mass is the harmonic mean over directions.", "The distance to the next band is the least at one k-point, among the states within 0.1 eV of the edge.", "Coordinates of k are in the reciprocal axes of the conventional cell.", "The remaining notes are on the crystal's structure and ground state.", "The gap in r²SCAN is typically 20 to 30% too narrow, by our tests."], "structure": {"cell": {"a": 5.692, "c": 14.922}, "sites": [["Ca", "3a", 0, 0, 0], ["Y", "3a", 0, 0, 0.2186], ["Y", "3a", 0, 0, 0.7212], ["Hf", "3a", 0, 0, 0.5093], ["O", "9b", 0.0073, 0.3699, 0.7803], ["O", "9b", 0.0584, 0.6732, 0.2733]], "relaxed_in": "r²SCAN", "starting_structure": "a calculated one from the Alexandria database"}, "values": {"electron_mass_mₑ": 0.61, "electron_masses_by_direction_mₑ": {"in the ab plane": 0.68, "along c": 0.51}, "electron_density_of_states_mass_mₑ": 0.59, "effective_density_of_conduction_states_at_300_K_per_cm3": 1.1e+19, "conduction_bottom_at": "Γ", "distance_to_the_next_conduction_band_eV": 0.93, "hole_mass_mₑ": 6.5, "hole_masses_by_direction_mₑ": {"in the ab plane": 6.2, "along c": 7.2}, "hole_density_of_states_mass_mₑ": 14, "effective_density_of_valence_states_at_300_K_per_cm3": 1.3e+21, "valence_top_at": "zone-boundary point k = (0.5, 0, 0.5)", "distance_to_the_next_valence_band_eV": 0.01}, "ground_state": {"method": "r²SCAN", "program": "dft", "energy_above_hull_meV_per_atom": 49, "magnetic_order": "none"}, "run_times": {"this_property": ["r²SCAN single point with band energies (10 atoms, 4×4×4 k-mesh, bands at 74 k-points): 18 s on 4 vCPUs (AMD EPYC).", "r²SCAN single point with band energies, 4 runs (10 atoms, 4×4×4 k-mesh): from 10 s to 18 s (both of those: bands at 320 k-points) on 16 vCPUs (AMD EPYC), summing to 60 s.", "BoltzTraP2, band interpolation and Boltzmann transport (10 atoms, 7 bands, 596 irreducible k-points): 9 s on 4 vCPUs (Intel Xeon).", "Together these used 18 vCPU-minutes."]}}